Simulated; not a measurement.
{"step": "Ir(CH2CHCHCH2)(Cp)* + O* → Ir(CH2CHCHCH2)* + cyclo[CH(O)CHCHCHCH]*", "covered_by": "O*, 12 in the cell, or 7.4 a nm²", "abbreviations": {"Cp": "cyclopentadienyl, C5H5"}, "face": "Ir(111)", "about": "Part of a network of reactions for the thermal atomic layer deposition of Ir on itself. The slab was cut from the crystal at rev-vdW-DF2's lattice (a = 3.859 Å), and is 11.1 Å thick, with its lowest 67% of atoms held. In rev-vdW-DF2's tests of this slab with Cl, CO and an adatom, a finer k-mesh than the energies' moved an energy of adsorption by up to 0.02 eV (1.0%), a wider cell (where the site was the same) by 0.05 eV (2.3%), and more held layers by 0.06 eV (2.9%), where the percentages are of those energies' mean size.", "method": "Plane-wave PAW DFT in our DFT code. rev-vdW-DF2 made the structures and vibrations, from starts that learned potentials proposed, and r²SCAN+rVV10, optB88-vdW and RPBE are single points on those structures. optB88-vdW is close kin to rev-vdW-DF2, so their agreement shows little. RPBE has no dispersion, so it binds large fragments too weakly, to the slab and to each other. A star marks what is adsorbed. Energies are electronic, with no zero-point energy unless they say so. PET-MAD ran with D3 dispersion. The slab is Ir150, with its lowest 100 atoms held, in a cell of 1.61 nm² by 32.5 Å, with a dipole correction. Its k-mesh is 2×2 shifted for structures and 3×3 shifted for energies, which are extrapolated from a Gaussian smearing of 0.2 eV. Each energy had a search for lower electronic states. rev-vdW-DF2's also tested for a magnet, and the other methods have spin only where it found one. In a bond or a structure the slab's atoms are marked (s) and the layer's (l), and z is from the slab's highest atom under the layer alone. Atoms count as bonded within 1.22 times the sum of their covalent radii plus 0.1 Å, and hollows of different stacking aren't told apart. Wavenumbers are with the slab held still, so by the reduced mass the stretch of a bond to one of its atoms is too low, by up to about half where that atom is much the lighter. The layer is held still too, so the stretch of a heavy atom's bond to one of its light atoms can be several times too low. The layer's copies are spectators, and whatever the equation names is added to them. Every structure has that same count, which stay whole on the slab but are arranged anew, and its energy is taken against the layer alone, as its own search arranged it, which needn't be the lowest way. What is added can squeeze the spectators into the rest of a small cell, which can cost more than on a wide face at this coverage. Only a metal atom that is added, bare or in a complex, may bond to spectators, and not if one of its ligands is their like. Any other bond to one counts as another species, and so as another step. Whether such a layer would form, or last at a process's temperature, isn't tested here. Each reactant and product is at its lowest found, in a cell of its own with the whole layer. But Ir(CH2CHCHCH2)(Cp)* was sought by landing the free molecule, so a lower form may lie behind a barrier. A path may pass through such a form, and the values still count from the given one.", "the_layer_alone_in_rev-vdW-DF2": {"copies_by_their_bonds": {"O to 3 Ir": 12}}, "search": "The learned potential PET-MAD began 64 scans, and refined the lowest. DFT tried 2 of its lowest paths, and a lower one may exist. Moves between sites, of the spectators too, are taken to be faster than the step.", "known_errors": ["Against 15 barriers of small molecules on Ru, Rh, Ir and NiAl, derived from measurements (three are those of functionals that match molecular beams, one of them RPBE), the mean absolute error was 0.41 eV (46% of the mean size) in rev-vdW-DF2, 0.50 (55%) in r²SCAN+rVV10, 0.35 (39%) in optB88-vdW and 0.16 (18%) in RPBE. On average rev-vdW-DF2 put the 7 from the gas 0.56 eV (77%) too low, the 5 splittings on the surface 0.29 eV (31%) too low and the 3 recombinations 0.28 eV (22%) too high. In rev-vdW-DF2, 29 differences between them of over 0.2 eV (0.87 on average) were 58% off, and 86% had the right sign. So rev-vdW-DF2 missed our pass mark (0.2 eV and 25%, with differences under 50% off and 85% right in sign). RPBE met it. Trends between faces are barely tested. No measured case had a halogen, a precursor or a large ligand, or was on Mo or a silicide.", "In all 26 whole reactions that were checked against tabulated enthalpies (of metal halides, carbonyls and RuO₄), all four methods put the way from the gaseous precursor to the film too far uphill, by a mean 1.6 to 1.9 eV a molecule (47% to 57% of the mean size). Their spread doesn't show this error, and how it's shared among the steps is unknown.", "That check is of clean faces. Among spectators only two values were checked, water's binding among O on Ru and CO's barrier to burning among O on Rh (with 0.44 of a layer, against the measured 0.5), and the mean absolute error was 0.18 eV (20% of the mean size) in rev-vdW-DF2, 0.33 (37%) in r²SCAN+rVV10, 0.18 (21%) in optB88-vdW and 0.27 (30%) in RPBE. These are too few for a pass.", "A lower arrangement may exist. A fragment that is no step's reactant has seldom had such a start.", "Of 161 random states and tops on covered faces, a search twice as long from another seed found one lower by over 0.1 eV for 29 (18%), by 1.12 eV at most, and only a higher one for 25. It found one for 1 of the 2 that had none.", "In 14 random cases with no spin in the narrower cells, VASP's r²SCAN+rVV10 gave the saddles' heights over their two ends within 0.008 eV of this program's on average (1.0% of their mean size), and 0.04 eV at worst."], "outcome": "On the lowest proposed path DFT couldn't converge this step's saddle, so the barrier is only an estimate, which may be too high or too low. The top is no stationary point: DFT relaxed it with its reacting coordinates held where PET-MAD's path was highest, and with springs on any other bond within the adsorbate that was about to part. Its distances from the slab were held too, as a first relaxation slid away from that point or was otherwise unsound. ", "in_rev-vdW-DF2": {"apart": {"Ir(CH2CHCHCH2)(Cp)*": "C to 1 Ir", "O*": "O to 3 Ir"}, "at_the_top": {"bonds_to_the_slab_Å": {"C16–Ir(s)": [2.1], "C18–Ir(s)": [2.21], "O22–Ir(s)": [2.13]}, "own_bonds_Å": {"Ir1–C2": 2.11, "Ir1–C5": 2.12, "C2–C5": 1.44, "Ir1–C7": 2.12, "C5–C7": 1.44, "Ir1–C9": 2.14, "C7–C9": 1.43, "Ir1–C14": 2.31, "C12–C14": 1.5, "Ir1–H15": 1.82, "C14–H15": 1.22, "Ir1–C16": 2.27, "C14–C16": 1.54, "Ir1–H17": 1.8, "C16–H17": 1.19, "C16–C18": 1.52, "C12–C20": 1.35, "C18–C20": 1.49, "C14–O22": 1.42}, "bader_charge_e": 0.04, "bader_charges_e": {"Ir1": 0.51, "C2": -0.05, "C5": -0.08, "C7": -0.06, "C9": -0.09, "C12": -0.03, "C14": 0.44, "C16": -0.23, "C18": -0.07, "C20": 0.0, "O22": -0.9}, "work_function_eV": {"the_layer_alone": 6.26, "with_it": 4.55}, "wavenumbers_cm-1": "36i 24 41 62 79 99 114 175 187 246 275 297 320 394 415 420 466 482 493 579 625 642 704 720 763 783 800 804 844 869 895 907 918 922 925 939 971 991 1015 1030 1034 1046 1080 1104 1157 1195 1234 1305 1363 1405 1456 1461 1529 1539 1570 1920 2104 2986 3014 3026 3069 3089 3101 3110 3111 3131", "to_the_nearest_spectators_Å": ["H17–O(l) 2.34", "C20–O(l) 2.78", "Ir1–O(l) 3.08"]}}, "notes": ["Some of the clean face's values are from a cell of another width.", "The clean face's top is no saddle."], "run_times": ["a search for a fragment's layers with the learned potential PET-MAD (179 atoms): 2,130 s on 16 vCPUs (AMD EPYC).", "anneals by molecular dynamics, and relaxations with a learned potential, and not DFT (162 atoms): 146 s on one shared H100.", "relaxations with a learned potential, and not DFT (162 atoms): 1 s on one shared H100.", "rev-vdW-DF2 relaxation of a slab in our DFT code, 4 runs (162 atoms): 179 to 242 s each on 16 vCPUs (AMD EPYC).", "a run of our DFT code that needed more memory, 3 runs (162 to 184 atoms): 199 to 397 s each on 16 vCPUs (AMD EPYC, Intel Xeon).", "rev-vdW-DF2 single point on a slab in our DFT code, with a search for lower electronic states, 2 runs (162 atoms): 723 to 805 s each on 32 vCPUs (AMD EPYC, Intel Xeon).", "a search for a fragment's poses with the learned potential PET-MAD (171 atoms): 1,483 s on 16 vCPUs (Intel Xeon).", "a search for a step's saddles with the learned potential PET-MAD, 2 runs (172 to 184 atoms): 7,693 to 8,224 s each on 16 vCPUs (AMD EPYC, Intel Xeon).", "a search for a fragment's poses among spectators with the learned potential PET-MAD (183 atoms): 554 s on 16 vCPUs (Intel Xeon).", "rev-vdW-DF2 search for a saddle and its ends in our DFT code, with the learned potential PET-MAD choosing the steps (184 atoms): 31,816 s on 16 vCPUs (Intel Xeon).", "r²SCAN+rVV10 single point on a slab in our DFT code, with a search for lower electronic states, 2 runs (162 to 184 atoms): 968 to 1,308 s each on 16 vCPUs (AMD EPYC, Intel Xeon).", "optB88-vdW single point on a slab in our DFT code, with a search for lower electronic states, 2 runs (162 to 184 atoms): 267 to 649 s each on 16 vCPUs (AMD EPYC, Intel Xeon).", "RPBE single point on a slab in our DFT code, with a search for lower electronic states, 2 runs (162 to 184 atoms): 201 to 790 s each on 16 vCPUs (AMD EPYC, Intel Xeon).", "rev-vdW-DF2 single point on a slab in our DFT code, with a search for lower electronic states (162 atoms): 91 s on 16 vCPUs (AMD EPYC).", "rev-vdW-DF2 relaxation of a held top in our DFT code, with the learned potential PET-MAD choosing the steps (184 atoms): 731 s on 16 vCPUs (Intel Xeon).", "a run of our DFT code that needed more memory (184 atoms): 1,031 s on 32 vCPUs (Intel Xeon).", "rev-vdW-DF2 single point on a slab in our DFT code, with a search for lower electronic states (184 atoms): 743 s on 60 vCPUs (AMD EPYC).", "rev-vdW-DF2 force constants of an adsorbate by finite differences in our DFT code, 4 runs (184 atoms): 2,670 to 3,838 s each on 16 vCPUs (Intel Xeon)."]}